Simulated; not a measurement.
{"formula": "RhF3", "space_group": "R-3c", "property": "band gap under pressure", "method": {"name": "r²SCAN, from cells of slightly less and more volume with the shape and atoms relaxed, at 0 K", "program": "dft", "known_error": "In our tests of r²SCAN on nine mostly stiff crystals without moments, the gap's dE/d ln V was on average 1.0 eV from the measured one and its dE/dP 7 meV per GPa, though a soft crystal's error per GPa can be many times that."}, "notes": ["The remaining notes are on the crystal's structure and ground state.", "In our tests on compounds of Rh, Ir, Pd, Pt or Au with oxygen or a halogen, the gap in r²SCAN was typically 30 to 50% narrower than HSE06's, which may itself be too wide."], "structure": {"cell": {"a": 4.883, "c": 13.605}, "sites": [["Rh", "6b", 0, 0, 0], ["F", "18e", 0.3343, 0, 0.25]], "relaxed_in": "r²SCAN", "starting_structure": "a measured one from the Crystallography Open Database"}, "values": {"gap_slope_with_pressure_meV_per_GPa": 35.4, "gap_slope_with_log_volume_eV": -2.36, "least_direct_gap_slope_with_log_volume_eV": -3.14, "hydrostatic_bulk_modulus_GPa": 66.8}, "ground_state": {"method": "r²SCAN", "program": "dft", "energy_above_hull_meV_per_atom": 0, "band_gap_eV": 1.37, "magnetic_order": "none"}, "notes_on_the_results": {"notes": ["With 2% less and more volume (steps of 0.02 in ln V), and the shape and atoms relaxed, the pressure changes by +1.42 and −1.26 GPa, which is a bulk modulus of 66.8 GPa. Each 1% of volume changes a by 0.43% and c by 0.13%.", "The r²SCAN gap changes by +47 meV when squeezed and by −48 meV when stretched, so dE/d ln V is −2.36 eV and dE/dP is 35.4 meV per GPa.", "The least direct gap changes by +63 meV when squeezed and by −63 meV when stretched, so its dE/d ln V is −3.14 eV and its dE/dP is 47.0 meV per GPa."]}, "run_times": {"this_property": ["r²SCAN relaxation in a fixed cell, 7 runs (8 atoms, 432 k-points): from 5 s (1 step) to 22 s (3 steps) on 4 vCPUs, summing to 96 s.", "r²SCAN single point with band energies, 3 runs (8 atoms, 100 k-points, bands at 32 k-points): 2 to 5 s each on 4 vCPUs, summing to 9 s.", "Together these used 7.0 vCPU-minutes."]}}